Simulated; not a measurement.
{"formula": "ZnGeP2", "space_group": "I-42d", "property": "point defect", "of": {"defect": "C on P's site"}, "method": {"name": "r²SCAN supercell at one k-point, searched from several starting structures in PBEsol, corrected for its size, and set against HSE06's band edges", "program": "VASP 6.6.1, with our DFT code for the band edges and the permittivity, and pydefect 0.10.1 for the correction", "known_error": "Twenty-four acceptors' levels were 0.26 eV from measured ones on average, and mostly too deep; formation energies were 0.5 eV off for Schottky and Frenkel pairs, nearly all in halides, and a like calculation of neutral oxygen vacancies was 0.8 eV off."}, "notes": ["Charges from +1 to −1 were calculated, in a supercell of 48 atoms whose images lie 10.1 Å apart. There, at one mean-value k-point, away from Γ, VASP relaxed eight defect structures with PBEsol, and then, with r²SCAN, the best at each charge that the defect held. A relaxation stops, often at its first step in the second functional, once it is predicted to gain under 4 meV more in the first or 8 meV in the second, and that gain is counted. One that runs out of steps may have up to 50 meV left. The size correction (after Kumagai and Oba) uses a static permittivity of 12.1 to 12.4 by axis.", "Only the nearest neighbours are listed, so longer bonds may be left out.", "The remaining notes are on the crystal's structure and ground state.", "The gap in r²SCAN is typically 20 to 30% too narrow, by our tests."], "caution": "Some of these results are doubtful; see the notes after them.", "structure": {"cell": {"a": 5.447, "c": 10.73}, "sites": [["Zn", "4a", 0, 0, 0], ["Ge", "4b", 0, 0, 0.5], ["P", "8d", 0.2542, 0.25, 0.125]], "relaxed_in": "r²SCAN", "starting_structure": "a measured one from the Crystallography Open Database"}, "values": {"host_band_gap_eV": 1.89, "stable_charges": [0, -1], "transition_levels": [{"charges": "0/-1", "above_valence_band_eV": 0.03, "below_conduction_band_eV": 1.86, "kind": "shallow acceptor"}], "formation_energy_with_fermi_level_at_valence_band_top_eV": {"0": 2.69, "-1": 2.72}, "formation_energy_with_fermi_level_in_mid_gap_eV": 1.78, "growth_for_these_energies": {"favours_the_defect": "most", "chemical_potentials_from_elements_at_0_K_eV": {"C": 0.0, "P": -0.52}, "in_equilibrium_with": ["elemental C", "elemental Ge", "solid Zn₃P₂ from the Materials Project"]}}, "ground_state": {"method": "r²SCAN", "program": "our DFT code", "energy_above_hull_meV_per_atom": 0, "magnetic_order": "none"}, "notes_on_the_results": {"notes": ["Aligned by the mean electrostatic potential, HSE06's valence-band top lies 0.29 eV below r²SCAN's, and its conduction-band bottom 0.16 eV above r²SCAN's, whose gap is 1.45 eV with the supercell's settings. Unless it is said below, a deep level stays put while those edges move, so its depth changes by that edge's shift.", "The level (0/−1) is shallow: no deeper state of its hole was found by a search that began in PBEsol, and a hydrogen-like model with a calculated band mass of 0.31 free-electron masses binds it by roughly 0.029 eV.", "At a charge of −1, it has 2 Ge at 1.98 Å and 2 Zn at 2.06 Å, where P had 2 Ge at 2.33 Å and 2 Zn at 2.36 Å.", "With the Fermi level at the valence-band top, the formation energy is 4.01 eV at a charge of +1. By these runs that charge is never stable, and in a larger cell the defect may not keep it.", "The remaining notes are on the crystal's structure and ground state.", "Learned potentials relaxed some other structures of this formula and put them higher, and DFT didn't calculate them, so one may still be lower."]}, "run_times": {"this_property": ["Our DFT code, r²SCAN single point (8 atoms, 75 k-points): 3 s on 4 vCPUs (AMD EPYC).", "Our DFT code, HSE06 single point with band energies (8 atoms, 5×5×5 k-mesh, bands at 3 k-points): 34 s on 16 vCPUs (AMD EPYC).", "Our DFT code, r²SCAN single point with band energies (8 atoms, 147 k-points, bands at 4 k-points): 4 s on 4 vCPUs (AMD EPYC).", "Our DFT code, r²SCAN DFPT Γ-point phonons, permittivity and Born charges with their ground state (8 atoms, 5×5×5 k-mesh, 6×6×6 k-mesh for the field's response in a reduced basis): 2.2 min on 16 vCPUs (Intel Xeon).", "pydefect, finite-size charge corrections, 7 runs: 2 s each on 4 vCPUs (Intel Xeon), summing to 14 s.", "Its runs, timed or not, include those on the perfect crystal, and any on an element, but not those behind its hull of competing phases."]}}